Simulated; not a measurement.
{"series": "Ions by the loss of Cl from WFₙCl4, in the gas", "what_changes": "the number of F ligands, n", "about": "These values are gathered from the members' own records, and the series may have further members that aren't given here. A pair of members is compared in the methods that have both. The methods disagree on it if two put it in opposite orders, each by more than any stated margin, and it's otherwise too close to tell if one is within that margin. Signs are counted likewise. A percentage is null where the mean size is within the margin. Agreement between methods doesn't show that they're right.", "quantities": [{"quantity": "the threshold at 0 K of dissociative attachment, with the electron on what is lost, in eV", "methods_and_checks": ["A threshold is the least energy that an electron has to bring for the parts at rest, with no barrier or resonance calculated, and a negative one means that the step gives out energy. Single points in PySCF, in a triple-zeta basis with diffuse functions (quadruple zeta for CCSD(T)), on ωB97X-D3(BJ) structures, with a shared spin–orbit shift and, unless the value is vertical, zero-point energy. A member may never have been made. Each ion has the lowest form that any start reached. Other isomers weren't searched for, and may lie lower. Thresholds of attachment aren't checked against measurements."], "members": [{"member": "e⁻ + WCl4 → WCl3 + Cl⁻", "ωB97M-V": 0.21, "PBE0-D3(BJ)": 0.32, "r²SCAN-D4": 0.45, "B2GP-PLYP-D3(BJ)": 0.4, "CCSD(T)": 0.21}, {"member": "e⁻ + WFCl4 → WFCl3 + Cl⁻", "ωB97M-V": -0.63, "PBE0-D3(BJ)": -0.44, "r²SCAN-D4": -0.3, "B2GP-PLYP-D3(BJ)": -0.36, "CCSD(T)": -0.5}, {"member": "e⁻ + WF2Cl4 → WF2Cl3 + Cl⁻", "ωB97M-V": -1.4, "PBE0-D3(BJ)": -1.07, "r²SCAN-D4": -0.81, "B2GP-PLYP-D3(BJ)": -0.96, "CCSD(T)": -1.18}], "agreement": {"margin": 0.05, "all methods": {"on_each_member's_sign": {"agree": 3, "disagree": 0}, "on_each_pair's_order": {"agree": 3, "disagree": 0}}, "PBE0-D3(BJ) against ωB97M-V": {"on_each_member's_sign": {"agree": 3, "disagree": 0}, "on_each_pair's_order": {"agree": 3, "disagree": 0}, "mean_difference": 0.21, "mean_absolute_difference_as_percent_of_the_mean_size": 28.1, "mean_absolute_difference_in_changes_between_members_as_percent_of_their_mean_size": 13.7}, "r²SCAN-D4 against ωB97M-V": {"on_each_member's_sign": {"agree": 3, "disagree": 0}, "on_each_pair's_order": {"agree": 3, "disagree": 0}, "mean_difference": 0.387, "mean_absolute_difference_as_percent_of_the_mean_size": 51.8, "mean_absolute_difference_in_changes_between_members_as_percent_of_their_mean_size": 21.7}, "B2GP-PLYP-D3(BJ) against ωB97M-V": {"on_each_member's_sign": {"agree": 3, "disagree": 0}, "on_each_pair's_order": {"agree": 3, "disagree": 0}, "mean_difference": 0.3, "mean_absolute_difference_as_percent_of_the_mean_size": 40.2, "mean_absolute_difference_in_changes_between_members_as_percent_of_their_mean_size": 15.5}, "CCSD(T) against ωB97M-V": {"on_each_member's_sign": {"agree": 3, "disagree": 0}, "on_each_pair's_order": {"agree": 3, "disagree": 0}, "mean_difference": 0.117, "mean_absolute_difference_as_percent_of_the_mean_size": 15.6, "mean_absolute_difference_in_changes_between_members_as_percent_of_their_mean_size": 13.7}}}, {"quantity": "the threshold at 0 K of dissociative ionisation, in eV", "methods_and_checks": ["A threshold is the least energy that an electron has to bring for the parts at rest, with no barrier or resonance calculated, and a negative one means that the step gives out energy. Single points in PySCF, in a triple-zeta basis with diffuse functions (quadruple zeta for CCSD(T)), on ωB97X-D3(BJ) structures, with a shared spin–orbit shift and, unless the value is vertical, zero-point energy. A member may never have been made. Each ion has the lowest form that any start reached. Other isomers weren't searched for, and may lie lower. The check that follows covers only the members that are marked as within it. On 16 measured thresholds of dissociative ionisation (of halomethanes, three hydrides and three carbonyls), ωB97M-V is off by a mean of 0.25 eV (2.1%), which passes the limit of 3% that was set beforehand, as do its trends."], "members": [{"member": "e⁻ + WCl4 → WCl3⁺ + Cl + 2 e⁻", "note": "The singlet of WCl3⁺ lies too close to its triplet to be sure of its spin.", "ωB97M-V": 12.11, "PBE0-D3(BJ)": 12.07, "r²SCAN-D4": 12.09, "B2GP-PLYP-D3(BJ)": 12.05, "CCSD(T)": 11.99}, {"member": "e⁻ + WFCl4 → WFCl3⁺ + Cl + 2 e⁻", "ωB97M-V": 11.27, "PBE0-D3(BJ)": 11.25, "r²SCAN-D4": 11.28, "B2GP-PLYP-D3(BJ)": 11.23, "CCSD(T)": 11.23}, {"member": "e⁻ + WF2Cl4 → WF2Cl3⁺ + Cl + 2 e⁻", "ωB97M-V": 11.0, "PBE0-D3(BJ)": 11.06, "r²SCAN-D4": 11.13, "B2GP-PLYP-D3(BJ)": 11.04, "CCSD(T)": 11.02}], "agreement": {"margin": 0.05, "all methods": {"on_each_member's_sign": {"agree": 3, "disagree": 0}, "on_each_pair's_order": {"agree": 3, "disagree": 0}}, "PBE0-D3(BJ) against ωB97M-V": {"on_each_member's_sign": {"agree": 3, "disagree": 0}, "on_each_pair's_order": {"agree": 3, "disagree": 0}, "mean_difference": 0.0, "mean_absolute_difference_as_percent_of_the_mean_size": 0.3, "mean_absolute_difference_in_changes_between_members_as_percent_of_their_mean_size": 9.0}, "r²SCAN-D4 against ωB97M-V": {"on_each_member's_sign": {"agree": 3, "disagree": 0}, "on_each_pair's_order": {"agree": 3, "disagree": 0}, "mean_difference": 0.04, "mean_absolute_difference_as_percent_of_the_mean_size": 0.5, "mean_absolute_difference_in_changes_between_members_as_percent_of_their_mean_size": 13.5}, "B2GP-PLYP-D3(BJ) against ωB97M-V": {"on_each_member's_sign": {"agree": 3, "disagree": 0}, "on_each_pair's_order": {"agree": 3, "disagree": 0}, "mean_difference": -0.02, "mean_absolute_difference_as_percent_of_the_mean_size": 0.4, "mean_absolute_difference_in_changes_between_members_as_percent_of_their_mean_size": 9.0}, "CCSD(T) against ωB97M-V": {"on_each_member's_sign": {"agree": 3, "disagree": 0}, "on_each_pair's_order": {"agree": 3, "disagree": 0}, "mean_difference": -0.0467, "mean_absolute_difference_as_percent_of_the_mean_size": 0.5, "mean_absolute_difference_in_changes_between_members_as_percent_of_their_mean_size": 12.6}}}, {"quantity": "the threshold at 0 K of dissociative attachment, with the electron on what remains, in eV", "methods_and_checks": ["A threshold is the least energy that an electron has to bring for the parts at rest, with no barrier or resonance calculated, and a negative one means that the step gives out energy. Single points in PySCF, in a triple-zeta basis with diffuse functions (quadruple zeta for CCSD(T)), on ωB97X-D3(BJ) structures, with a shared spin–orbit shift and, unless the value is vertical, zero-point energy. A member may never have been made. Each ion has the lowest form that any start reached. Other isomers weren't searched for, and may lie lower. Thresholds of attachment aren't checked against measurements."], "members": [{"member": "e⁻ + WCl4 → WCl3⁻ + Cl", "ωB97M-V": 1.96, "PBE0-D3(BJ)": 2.06, "r²SCAN-D4": 2.29, "B2GP-PLYP-D3(BJ)": 2.17, "CCSD(T)": 1.88}, {"member": "e⁻ + WFCl4 → WFCl3⁻ + Cl", "ωB97M-V": 0.65, "PBE0-D3(BJ)": 0.89, "r²SCAN-D4": 1.18, "B2GP-PLYP-D3(BJ)": 0.98, "CCSD(T)": 0.68}, {"member": "e⁻ + WF2Cl4 → WF2Cl3⁻ + Cl", "note": "CCSD(T) is unsure, since its triples move it by 0.84 eV for this value.", "ωB97M-V": -1.01, "PBE0-D3(BJ)": -0.51, "r²SCAN-D4": 0.02, "B2GP-PLYP-D3(BJ)": -0.43, "CCSD(T)": -0.78}], "agreement": {"margin": 0.05, "all methods": {"on_each_member's_sign": {"agree": 2, "disagree": 0, "too_close_to_tell": 1}, "on_each_pair's_order": {"agree": 3, "disagree": 0}}, "PBE0-D3(BJ) against ωB97M-V": {"on_each_member's_sign": {"agree": 3, "disagree": 0}, "on_each_pair's_order": {"agree": 3, "disagree": 0}, "mean_difference": 0.28, "mean_absolute_difference_as_percent_of_the_mean_size": 23.2, "mean_absolute_difference_in_changes_between_members_as_percent_of_their_mean_size": 13.5}, "r²SCAN-D4 against ωB97M-V": {"on_each_member's_sign": {"agree": 2, "disagree": 0, "too_close_to_tell": 1}, "on_each_pair's_order": {"agree": 3, "disagree": 0}, "mean_difference": 0.63, "mean_absolute_difference_as_percent_of_the_mean_size": 52.2, "mean_absolute_difference_in_changes_between_members_as_percent_of_their_mean_size": 23.6}, "B2GP-PLYP-D3(BJ) against ωB97M-V": {"on_each_member's_sign": {"agree": 3, "disagree": 0}, "on_each_pair's_order": {"agree": 3, "disagree": 0}, "mean_difference": 0.373, "mean_absolute_difference_as_percent_of_the_mean_size": 30.9, "mean_absolute_difference_in_changes_between_members_as_percent_of_their_mean_size": 12.5}, "CCSD(T) against ωB97M-V": {"on_each_member's_sign": {"agree": 3, "disagree": 0}, "on_each_pair's_order": {"agree": 3, "disagree": 0}, "mean_difference": 0.06, "mean_absolute_difference_as_percent_of_the_mean_size": 9.4, "mean_absolute_difference_in_changes_between_members_as_percent_of_their_mean_size": 10.4}}}]}